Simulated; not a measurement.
{"formula": "K2Si2O5", "space_group": "Cc", "property": "relaxed structure and ground state", "method": {"name": "r²SCAN+D3", "program": "dft", "in_general": "The crystal is relaxed with density functional theory in a plane-wave PAW code, using r²SCAN+D3, with spin. That is r²SCAN, a meta-GGA functional, with the D3(BJ) correction for dispersion forces. DFT starts from a learned potential's guess (PET-MAD or PET-OMat) where that lies near the starting structure, and from the starting structure too where the guess goes far. A few collinear magnetic orders are tried wherever a moment survives, and the relaxation keeps the starting symmetry unless such an order lowers it. All this is at 0 K, for perfectly ordered crystals, without zero-point energy, spin–orbit coupling or a Hubbard U. D3 adds an attraction between pairs of atoms, whose strength goes by their elements and their numbers of neighbours. It is used with Becke–Johnson damping and without its three-body term. D4 has one, but its pair terms differ too, since they depend on charges and have other fitted numbers. In the binding between layers, chains or molecules, that difference outweighed the triples in about half of 38 crystals that we compared. For some elements the pairs' strength can change abruptly with the number of neighbours, which put steps of up to 75 meV per atom in the energies of their measured crystals as we scaled the cells. Such steps turned up with Cr, Mn, Fe, Co, Ni, Ge, Mo, Tc, Ru, Pd, In, Sn, W, Re, Tl and Pb, though seldom with some of them."}, "structure": {"cell": {"a": 16.199, "b": 11.221, "c": 9.873, "beta": 115.81}, "sites": [["K", "4a", 0, 0.0147, 0], ["K", "4a", 0.0131, 0.242, 0.766], ["K", "4a", 0.0535, 0.4784, 0.9554], ["K", "4a", 0.1517, 0.226, 0.6082], ["K", "4a", 0.3, 0.2335, 0.0051], ["K", "4a", 0.3558, 0.2419, 0.4165], ["Si", "4a", 0.0996, 0.2703, 0.2221], ["Si", "4a", 0.192, 0.0233, 0.3632], ["Si", "4a", 0.2159, 0.4851, 0.8081], ["Si", "4a", 0.32, 0.0189, 0.7077], ["Si", "4a", 0.3375, 0.4832, 0.6491], ["Si", "4a", 0.4389, 0.2518, 0.8074], ["O", "4a", 0.0346, 0.3015, 0.3086], ["O", "4a", 0.0415, 0.2433, 0.051], ["O", "4a", 0.1099, 0.0608, 0.7708], ["O", "4a", 0.1529, 0.385, 0.8239], ["O", "4a", 0.1654, 0.3869, 0.248], ["O", "4a", 0.1721, 0.1671, 0.3274], ["O", "4a", 0.2262, 0.0127, 0.547], ["O", "4a", 0.2494, 0.4391, 0.6798], ["O", "4a", 0.2841, 0.0103, 0.8403], ["O", "4a", 0.3063, 0.4848, 0.4662], ["O", "4a", 0.3556, 0.1575, 0.7118], ["O", "4a", 0.3757, 0.3949, 0.2283], ["O", "4a", 0.3926, 0.0811, 0.2316], ["O", "4a", 0.4124, 0.3727, 0.7023], ["O", "4a", 0.4554, 0.2737, 0.9738]], "relaxed_in": "r²SCAN+D3", "starting_structure": "a measured one from the Crystallography Open Database", "before_relaxation": {"space_group": "Cc", "cell": {"a": 16.322, "b": 11.243, "c": 9.919, "beta": 115.97}, "sites": [["K", "4a", 0, 0.0149, 0], ["K", "4a", 0.0161, 0.2396, 0.7638], ["K", "4a", 0.0547, 0.4792, 0.95], ["K", "4a", 0.1553, 0.2254, 0.6055], ["K", "4a", 0.3037, 0.2333, 0.0013], ["K", "4a", 0.3578, 0.2432, 0.4129], ["Si", "4a", 0.1009, 0.27, 0.2184], ["Si", "4a", 0.1951, 0.0246, 0.3571], ["Si", "4a", 0.2157, 0.486, 0.8062], ["Si", "4a", 0.3231, 0.0186, 0.7031], ["Si", "4a", 0.3374, 0.4822, 0.6475], ["Si", "4a", 0.4413, 0.2522, 0.8048], ["O", "4a", 0.0373, 0.2969, 0.3052], ["O", "4a", 0.0428, 0.2431, 0.0485], ["O", "4a", 0.1147, 0.0592, 0.7687], ["O", "4a", 0.1551, 0.384, 0.8209], ["O", "4a", 0.1637, 0.3885, 0.2445], ["O", "4a", 0.1739, 0.1672, 0.3204], ["O", "4a", 0.2318, 0.0157, 0.5409], ["O", "4a", 0.2513, 0.4411, 0.6821], ["O", "4a", 0.2847, 0.0087, 0.8315], ["O", "4a", 0.3049, 0.4824, 0.4651], ["O", "4a", 0.3608, 0.1557, 0.713], ["O", "4a", 0.3781, 0.3965, 0.2247], ["O", "4a", 0.3949, 0.0816, 0.2278], ["O", "4a", 0.411, 0.3718, 0.6987], ["O", "4a", 0.4587, 0.2742, 0.9705]]}}, "values": {"volume_Å3_per_atom": 14.96, "density_g_per_cm3": 2.64, "formation_energy_eV_per_atom": -2.772, "band_gap_eV": 5.18, "least_direct_gap_eV": 5.18, "magnetic_order": "none"}, "measured": ["Measured at 150 K: a = 16.322 Å, b = 11.243 Å, c = 9.919 Å and β = 115.97° (Acta Crystallographica B, 1998; COD 2003026). The relaxed volume is 1.3% smaller. In the measured cell, the relaxed fractional coordinates put every atom within 0.09 Å of its measured place."], "notes_on_the_results": {"notes": ["Relaxed K₂Si₂O₅: space group Cc, 54 atoms in the primitive cell, 14.96 Å³ per atom, 2.64 g/cm³", "Neighbours: K1 has 9 O at 2.63 to 3.50 Å, 2 Si at 3.33 and 3.42 Å and 3 K (1 at 3.45, 1 at 3.49 and 1 at 3.51 Å) [1 more O at 3.65 Å]. K2 has 6 O at 2.56 to 2.70 Å [KO₆ octahedron, angles 84 to 99°]. K3 has 6 O at 2.67 to 3.12 Å [3 more O at 3.60 to 3.66 Å]. K4 has 8 O at 2.72 to 3.10 Å [1 more O at 3.38 Å]. K5 has 7 O at 2.69 to 3.19 Å [2 more O at 3.49 to 3.52 Å]. K6 has 9 O at 2.65 to 3.23 Å [1 more O at 3.72 Å]. Si1, Si2, Si3, Si4, Si5 and Si6 have 4 O at 1.56 to 1.66 Å [SiO₄ tetrahedron, angles 101 to 118°]. O1, O6, O8, O9 and O11 have 2 Si at 1.65 to 1.66 Å (130 to 147° apart) and 2 K at 2.78 to 3.12 Å. O2, O4, O12, O13 and O15 have 1 Si at 1.56 to 1.57 Å and 4 K at 2.59 to 2.86 Å. O3 has 1 Si at 1.56 Å and 5 K (3 at 2.56 to 2.72 and 2 at 3.47 to 3.52 Å). O5 has 2 Si at 1.63 and 1.64 Å (162° apart) and 2 K at 2.85 and 3.23 Å. O7 has 2 Si at 1.65 Å (141° apart) and 3 K (1 at 2.86, 1 at 3.11 and 1 at 3.50 Å). O10 and O14 have 2 Si at 1.64 to 1.65 Å (140 to 141° apart) and 3 K at 2.94 to 3.19 Å. The shortest Si–Si distance is 3.01 Å and K–K 3.15 Å.", "Formation energy: −2.772 eV per atom, from bcc K (space group Im-3m), Si (space group Fd-3m) and O₂ molecules.", "Magnetism: no moments survive from a start with parallel spins.", "Band gap (r²SCAN+D3): 5.18 eV, direct, at Γ."]}, "run_times": {"this_calculation": ["The learned potential PET-MAD, first guess at the structure, which DFT may not use (54 atoms): 21 s on 4 vCPUs (AMD EPYC).", "r²SCAN+D3 single point, 2 runs (54 atoms): 30 s (12 k-points, spin-polarised) and 40 s (48 k-points) on 16 vCPUs (Intel Xeon).", "r²SCAN+D3 relaxation (54 atoms, 12 k-points, 6 steps): 1.7 min on 16 vCPUs (Intel Xeon).", "r²SCAN+D3 single point with band energies, 2 runs (54 atoms, 12 k-points): 17 s (bands at 5 k-points) and 71 s (bands at 53 k-points) on 16 vCPUs.", "s-dftd3, D3 dispersion energies at several volumes (54 atoms): 1 s on 4 vCPUs (AMD EPYC).", "Together these used 71 vCPU-minutes."]}}